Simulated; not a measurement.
{"property": "how strain changes a hop's barrier", "host": "silicon", "formula": "Si", "defect": "B on a site of Si paired with a vacancy of Si", "symbol": "B_Si–v_Si", "method": "Plane-wave PAW DFT, in a supercell of 256 sites with one k-point away from Γ, Gaussian smearing of 0.01 eV and no symmetry, at 0 K and without vibrations, dispersion or spin–orbit coupling. The starts are the lowest form and the highest saddle of the lowest path for long-range travel that a search with elastic bands had found in r²SCAN, without strain and with an older build. That path keeps the vacancy within 4.6 Å of the guest. r²SCAN relaxed the atoms to 0.005 eV/Å without strain, and to 0.01 at each strain of the series. The saddle, to twice those forces, came from a minimum-mode search that tested its curvature and order once but not its ends, and was mostly followed by relaxations across that mode and our own Newton steps along it. HSE06 and PBEsol each moved the atoms again, without strain. Each method has its own lattice and elastic constants, and its cutoff's middle is 450 eV in r²SCAN, 390 eV in HSE06 and 390 eV in PBEsol. Each relaxed cell was searched for lower electronic states, with an open shell's net spin held. A strained one starts from the unstrained structure and magnetic order, so another form may come lower under strain. Dipoles come from the stress less the perfect supercell's, averaged over the defect's own symmetry.", "known_error": "This kind missed its check against measurements. The main methods missed five measured migration volumes, all small, by 93% of their mean size on average. Only one was in a host with a gap, germanium, where r²SCAN has the right sign but over twice the size. No saddle's anisotropy was checked. A migration volume can depend on the supercell's size, mostly in oxides and Ge. In r²SCAN a larger supercell changed 13 of 77 migration volumes by over 10% and 0.5 Å³, with a median of 19% among those. Ten of them were among the 32 in oxides, and two among the five in Ge.", "definitions": "Strain and stress are positive in tension. The conventional cell's a lies along x and its b in the plane of x and y, and tensors are listed as xx, yy, zz, yz, xz and xy. The elastic dipole is minus the formation energy's slope in the strain, with the atoms' chemical potentials fixed. The relaxation volume is that energy's slope in the pressure, where 1 Å³ is 6.24 meV/GPa. It's the crystal's change of volume at a fixed number of sites. An atom's listed neighbours are only its nearest, and may leave out bonds that are over about a tenth longer. So these volumes and the series leave out the new site that a vacancy's atom may take elsewhere, which its formation volume and enthalpy would include. The barrier is the saddle's energy over the lowest form's, which needn't lie beside it, and leaves out the defect's formation. The migration dipole is the saddle's less the mean over the lowest form's orientations, and a positive migration volume means that pressure raises the barrier. Under biaxial strain the crystal is a film on the named plane with a free face, and under uniaxial stress a bar along the named direction with free sides, both by linear elasticity. Slopes are for the printed orientation under each equivalent plane or direction. The series takes at each sign the one that lowers the energy most, as if the defect could turn, and does so for the form and the saddle separately, so it gives the easiest copy of this hop, which needn't be enough for long-range travel. The barrier's slopes hold only while a strain splits the lowest form's orientations by less than kT.", "notes": ["Another form lay within 0.15 eV of the lowest, and could fall below it under strain.", "This charge needn't be the stable one at a given Fermi level.", "At a biaxial strain of -2% in r²SCAN, the saddle may have changed its form, as an atom moved 0.47 Å."], "host_crystal": {"space_group": "Fd-3m", "a_b_c_Å": {"r²SCAN": [5.444, 5.444, 5.444], "HSE06": [5.439, 5.439, 5.439], "PBEsol": [5.432, 5.432, 5.432]}, "volume_per_atom_Å3": {"r²SCAN": 20.17, "HSE06": 20.11, "PBEsol": 20.04}, "bulk_modulus_GPa": {"r²SCAN": 97, "HSE06": 98, "PBEsol": 94}, "elastic_constants_in_r²SCAN_GPa": {"C11": 168, "C12": 61, "C44": 81}, "band_gap_eV": {"r²SCAN": 0.77, "HSE06": 1.14, "PBEsol": 0.47}, "gap_under_pressure_meV_per_GPa": {"r²SCAN": -17.7, "HSE06": -17.8, "PBEsol": -18.8}}, "lowest_form": {"charge": 0, "net_spin_μB": 1, "structure_in_r²SCAN": {"point_group_within_0.04_Å": "m", "in_words": "One B has 3 Si at 2.03 Å, and lies 0.54 Å from a site of Si, which in the perfect crystal has 4 neighbours at a mean 2.36 Å. A site of Si, which in the perfect crystal has 4 neighbours at a mean 2.36 Å, is empty, with 2 Si at 2.06 Å, 1 Si at 2.39 Å and 1 B at 2.90 Å from its middle. The host's other largest moves are Si by 0.37 Å and Si by 0.37 Å. The largest moments, in μB, are 0.46 on Si.", "nearest_atoms_Å": ["B 0.84 0.84 0.84", "Si 1.78 -0.69 1.78", "Si -0.68 1.80 1.78", "Si 1.78 1.80 -0.68", "Si 0.26 -2.19 -1.94", "Si -1.94 -2.19 0.26", "Si -2.22 0.53 -2.22"]}, "Bader_charges_and_volumes_in_r²SCAN": "B -1.61 e and 22.2 Å³", "elastic_dipole_eV": {"r²SCAN": [-15.2, -8.4, -15.2, 1.5, 8.7, 1.5], "HSE06": [-16.5, -8.6, -16.5, 1.7, 9.8, 1.7], "PBEsol": [-17.8, -11.6, -17.8, 1.8, 8.3, 1.8]}, "relaxation_volume_Å3": {"r²SCAN": -21.5, "HSE06": -22.7, "PBEsol": -27.0}}, "saddle": {"charge": 0, "net_spin_μB": 1, "structure_in_r²SCAN": {"point_group_within_0.04_Å": "1", "in_words": "One B lies between the sites, with 2 Si at 2.14 to 2.22 Å and 1 Si at 2.55 Å. A site of Si, which in the perfect crystal has 4 neighbours at a mean 2.36 Å, is empty, with 1 Si at 1.92 Å, 1 Si at 2.15 Å and 1 Si at 2.35 Å from its middle. A site of Si, which in the perfect crystal has 4 neighbours at a mean 2.36 Å, is empty, with 2 Si at 1.93 to 2.06 Å and 1 Si at 2.41 Å from its middle. The host's other largest moves are Si by 0.50 Å, Si by 0.49 Å, Si by 0.46 Å and Si by 0.38 Å. The largest moments, in μB, are 0.44 on Si and 0.10 on Si.", "nearest_atoms_Å": ["B 0.06 -0.30 0.34", "Si -0.61 1.85 1.53", "Si 0.59 -1.56 -1.84", "Si -1.72 -1.60 0.58", "Si 1.73 -0.64 1.64", "Si 1.97 2.19 -0.87", "Si -2.10 0.85 -2.26"]}, "Bader_charges_and_volumes_in_r²SCAN": "B -0.70 e and 17.5 Å³", "elastic_dipole_eV": {"r²SCAN": [-18.9, -18.7, -18.0, -9.7, 0.7, -4.9], "HSE06": [-19.0, -20.3, -18.8, -10.6, 0.6, -5.0], "PBEsol": [-23.6, -23.6, -23.1, -8.6, 1.3, -3.1]}, "relaxation_volume_Å3": {"r²SCAN": -30.7, "HSE06": -31.7, "PBEsol": -40.1}}, "hop": {"largest_moves_between_its_ends": "B by (-2.0, -2.0, -2.0) Å", "barrier_eV": {"r²SCAN": 2.49, "HSE06": 2.55, "PBEsol": 2.02}, "migration_dipole_eV": {"r²SCAN": [-5.9, -5.8, -5.0, -9.7, 0.7, -4.9], "HSE06": [-5.1, -6.4, -5.0, -10.6, 0.6, -5.0], "PBEsol": [-7.8, -7.8, -7.3, -8.6, 1.3, -3.1]}, "migration_volume_Å3": {"r²SCAN": -9.2, "HSE06": -9.0, "PBEsol": -13.1}, "slopes_of_the_barrier": {"meV_per_%_of_biaxial_strain": {"(0 0 1)": {"r²SCAN": 80, "HSE06": 78, "PBEsol": 99}, "(0 1 0)": {"r²SCAN": 66, "HSE06": 53, "PBEsol": 89}, "(1 0 0)": {"r²SCAN": 64, "HSE06": 75, "PBEsol": 89}}, "meV_per_%_of_strain_under_uniaxial_stress": {"[1 1 0]": {"r²SCAN": 90, "HSE06": 90, "PBEsol": 79}, "[1 -1 0]": {"r²SCAN": -15, "HSE06": -17, "PBEsol": 13}, "[1 0 -1]": {"r²SCAN": 39, "HSE06": 31, "PBEsol": 55}, "[0 1 1]": {"r²SCAN": 133, "HSE06": 148, "PBEsol": 134}, "[1 0 1]": {"r²SCAN": 24, "HSE06": 19, "PBEsol": 28}, "[0 1 -1]": {"r²SCAN": -73, "HSE06": -78, "PBEsol": -51}}}, "classical_rates_with_an_assumed_prefactor_of_1e13_per_s": {"at_400_°C": {"log10_of_hops_per_s": {"r²SCAN": -5.6, "HSE06": -6.1, "PBEsol": -2.1}, "factor_at_1_GPa_of_pressure": {"r²SCAN": 2.7, "HSE06": 2.6, "PBEsol": 4.1}, "range_of_the_methods_in_decades": 4.0}, "at_1000_°C": {"log10_of_hops_per_s": {"r²SCAN": 3.2, "HSE06": 2.9, "PBEsol": 5.0}, "factor_at_1_GPa_of_pressure": {"r²SCAN": 1.7, "HSE06": 1.7, "PBEsol": 2.1}, "range_of_the_methods_in_decades": 2.1}}}, "agreement_of_the_methods": "Each of the defect's volumes and slopes has 3 methods. Of the 12 that aren't close to zero, they differ on the sign of 1 (the uniaxial slope for the barrier on [1 -1 0]), and their range is a median 30% of the largest size.", "series_in_r²SCAN": {"hydrostatic_pressure": {"volume_change_%": [-1.5, 0.0, 1.5], "pressure_GPa": [1.5, 0.0, -1.4], "lowest_form": {"change_in_formation_energy_meV": [-211, 0, 178], "mean_distance_from_B_to_its_3_nearest_Si_Å": [2.021, 2.031, 2.042], "mean_distance_from_an_empty_site_of_Si_to_its_neighbours_Å": [2.3, 2.353, 2.406]}, "saddle": {"change_in_formation_energy_meV": [-303, 0, 254], "mean_distance_from_B_to_its_2_nearest_Si_Å": [2.196, 2.178, 2.163], "mean_distance_from_an_empty_site_of_Si_to_its_neighbours_less_any_that_has_left_its_site_Å": [2.082, 2.135, 2.188]}, "barrier_eV": [2.395, 2.486, 2.562]}, "biaxial_strain_on_(0 0 1)_unless_another_is_named": {"strain_%": [-2.0, -1.0, 0.0, 1.0, 2.0], "stress_GPa": [-3.91, -1.9, 0.0, 1.78, 3.46], "volume_change_per_unit_strain": 1.27, "lowest_form": {"plane": ["(0 1 0)", "(0 1 0)", null, "(0 0 1)", "(0 0 1)"], "change_in_formation_energy_meV": [-609, -275, 0, 105, 174], "mean_distance_from_B_to_its_3_nearest_Si_Å": [2.013, 2.022, 2.031, 2.04, 2.049], "mean_distance_from_an_empty_site_of_Si_to_its_neighbours_Å": [2.276, 2.308, 2.353, 2.396, 2.444]}, "saddle": {"plane": ["(0 0 1)", "(0 0 1)", null, "(1 0 0)", "(1 0 0)"], "change_in_formation_energy_meV": [-607, -272, 0, 189, 317], "mean_distance_from_B_to_its_2_nearest_Si_Å": [2.209, 2.179, 2.178, 2.15, 2.133], "mean_distance_from_an_empty_site_of_Si_to_its_neighbours_less_any_that_has_left_its_site_Å": [2.057, 2.092, 2.135, 2.184, 2.227]}, "barrier_eV": [2.489, 2.489, 2.486, 2.57, 2.629]}, "uniaxial_stress_along_[1 1 0]_unless_another_is_named": {"strain_%": [-1.0, 0.0, 1.0], "stress_GPa": [-1.76, 0.0, 1.69], "volume_change_per_unit_strain": 0.59, "lowest_form": {"direction": ["[1 0 -1]", null, "[1 0 1]"], "change_in_formation_energy_meV": [-222, 0, 12], "mean_distance_from_B_to_its_3_nearest_Si_Å": [2.025, 2.031, 2.034], "mean_distance_from_an_empty_site_of_Si_to_its_neighbours_Å": [2.33, 2.353, 2.371]}, "saddle": {"direction": ["[0 1 1]", null, "[0 1 -1]"], "change_in_formation_energy_meV": [-225, 0, -13], "mean_distance_from_B_to_its_2_nearest_Si_Å": [2.201, 2.178, 2.166], "mean_distance_from_an_empty_site_of_Si_to_its_neighbours_less_any_that_has_left_its_site_Å": [2.12, 2.135, 2.167]}, "barrier_eV": [2.483, 2.486, 2.461]}}, "run_times": ["r²SCAN relaxation and search for lower states of the perfect supercell, in the DFT code (256 atoms): 158 s on 16 vCPUs (AMD EPYC).", "r²SCAN relaxation and search for lower states, in the DFT code (255 atoms): 416 s on 16 vCPUs (AMD EPYC).", "r²SCAN relaxations and searches for lower states under strain of the perfect supercell, in the DFT code, 8 runs (256 atoms): 170 to 340 s each on 16 vCPUs (AMD EPYC).", "r²SCAN relaxations and searches for lower states under strain, in the DFT code (255 atoms): 1,432 s on 16 vCPUs (AMD EPYC).", "r²SCAN saddle search and search for lower states, in the DFT code (255 atoms): 2,195 s on 16 vCPUs (AMD EPYC).", "r²SCAN saddle searches and searches for lower states under strain, in the DFT code (255 atoms): 21,227 s on 16 vCPUs (AMD EPYC).", "HSE06 relaxation and search for lower states of the perfect supercell, in the DFT code (256 atoms): 30 s on one H200.", "HSE06 relaxation and search for lower states, in the DFT code (255 atoms): 33 s on one H200.", "HSE06 saddle search and search for lower states, in the DFT code (255 atoms): 61 s on one H200.", "PBEsol relaxation and search for lower states of the perfect supercell, in the DFT code (256 atoms): 60 s on 16 vCPUs (AMD EPYC).", "PBEsol relaxation and search for lower states, in the DFT code (255 atoms): 150 s on 16 vCPUs (AMD EPYC).", "PBEsol saddle search and search for lower states, in the DFT code (255 atoms): 994 s on 16 vCPUs (AMD EPYC)."]}